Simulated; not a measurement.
{"material": "amorphous Al₅₅Ca₂₆Si₁₉ oxide", "nominal_atomic_percent": {"Al": 22.31, "Ca": 10.55, "O": 59.43, "Si": 7.71}, "how_its_cells_were_made": "The learned potential PET-MAD-S 1.6 cooled 6 melts of about 99 atoms (starting temperature 3600 to 4200 K) at 79 to 92 K/ps, with its pressure corrected to DFT's, to 45% of their starting temperature, and then to 300 K in a few ps. VASP, in r²SCAN+rVV10 without spin, then relaxed each glass's atoms and volume at 0 K. Springs kept the hot anions from pairing. So fast a quench leaves more disorder than a real glass has, and the composition may really crystallise or unmix.", "cell": "Number 3 of 6. One cell's values scatter about the glass's.", "atoms_in_the_cell": {"Al": 22, "Ca": 10, "O": 59, "Si": 8}, "structure": {"method": "A learned potential's quench, last relaxed in r²SCAN+rVV10 by our DFT code.", "cubic_cell_side_angstrom": 10.778, "positions_angstrom": {"Al": [[7.19, 0.4, 7.03], [2.65, 9.56, 1.02], [4.81, 9.1, 3.1], [2.43, 4.41, 8.16], [5.82, 2.09, 1.88], [4.35, 7.09, 5.34], [0.31, 1.89, 6.97], [2.13, 6.5, 10.53], [7.45, 10.33, 2.73], [2.68, 0.23, 3.24], [0.18, 6.39, 2.15], [4.87, 7.77, 7.68], [7.35, 8.39, 5.35], [1.46, 9.93, 6.77], [8.91, 6.21, 4.2], [5.86, 4.73, 3.72], [0.91, 9.43, 9.79], [9.37, 3.81, 5.97], [3.3, 1.41, 0.15], [9.03, 1.94, 8.88], [2.0, 8.22, 3.9], [7.41, 2.14, 4.51]], "Ca": [[9.11, 9.09, 8.14], [10.22, 5.37, 10.09], [6.09, 3.53, 7.6], [7.0, 6.42, 1.52], [4.38, 1.07, 5.62], [3.19, 4.36, 1.72], [9.37, 3.36, 2.24], [5.83, 9.8, 10.75], [9.9, 10.0, 4.48], [1.11, 6.89, 6.93]], "O": [[1.18, 5.58, 0.92], [7.95, 7.45, 6.85], [0.28, 0.32, 6.23], [7.59, 2.94, 9.33], [0.08, 1.04, 8.8], [8.15, 0.44, 8.49], [10.17, 3.0, 10.05], [5.48, 6.46, 8.64], [5.68, 8.0, 6.03], [1.38, 2.97, 8.11], [0.64, 2.8, 2.76], [1.37, 8.81, 5.42], [3.76, 7.85, 3.91], [1.81, 8.19, 0.03], [8.61, 3.37, 4.48], [0.78, 8.97, 8.09], [1.78, 9.53, 2.73], [2.96, 10.73, 7.33], [4.16, 10.47, 3.96], [6.0, 2.85, 3.61], [2.33, 4.95, 6.48], [9.74, 5.65, 5.76], [6.83, 1.87, 6.12], [4.57, 9.06, 8.83], [4.31, 8.93, 1.41], [9.8, 6.49, 8.24], [4.17, 3.12, 6.27], [2.0, 2.55, 10.57], [6.02, 4.68, 10.4], [1.63, 5.74, 9.01], [8.14, 0.75, 3.79], [9.7, 5.45, 2.88], [5.48, 0.15, 7.37], [5.2, 5.23, 2.25], [4.62, 5.33, 5.02], [9.99, 9.41, 10.29], [7.94, 9.91, 6.1], [8.86, 7.95, 4.43], [7.27, 2.78, 1.18], [0.41, 3.03, 5.5], [2.15, 1.37, 4.43], [7.2, 5.81, 4.0], [7.97, 4.7, 7.06], [3.42, 7.32, 6.81], [4.07, 4.26, 8.75], [9.5, 2.61, 7.27], [8.39, 4.89, 0.41], [4.4, 0.75, 9.65], [6.53, 8.99, 3.56], [8.98, 9.77, 2.03], [7.6, 8.41, 0.27], [1.18, 6.83, 3.46], [2.09, 10.57, 10.37], [6.22, 0.36, 1.79], [2.62, 3.87, 4.12], [3.79, 6.02, 10.74], [9.91, 7.39, 1.13], [3.09, 0.51, 1.62], [4.4, 2.57, 1.02]], "Si": [[3.41, 4.28, 5.5], [8.75, 6.11, 7.09], [9.13, 8.76, 0.75], [4.8, 5.41, 9.65], [0.79, 2.31, 9.57], [1.34, 2.77, 4.16], [4.23, 10.59, 8.35], [7.34, 3.78, 10.68]]}}, "density": {"method": "The volume that VASP's r²SCAN+rVV10 gave after the learned potential's quench.", "known_error": "It was 4% from the measured density (root mean square) in 45 oxide glasses and dense films.", "g_per_cm3": 2.87}, "thermal_conductivity": {"method": "Calculated by the harmonic theory of Allen and Feldman, in r²SCAN+rVV10 without spin, by our plane-wave PAW DFT code. That relaxed the cell's atoms again at its volume, to 0.003 eV/Å, and found its force constants by perturbation theory, at 500 eV and Γ. They were interpolated to 4×4×4 wavevectors, with the long-ranged forces of the Born charges. A mode's diffusivity sums its couplings to the others by the heat flux, and we gave that sum's delta function a Gaussian's standard deviation of 1.4 meV, which is four spacings of the lower half of the modes. The modes have Bose–Einstein statistics, and the structure is frozen at every temperature. Anharmonicity, the long free paths of sound waves, any electrons' heat and a film's interfaces are left out.", "known_error": "It usually reads low, and it failed its check on films. For about 55 bulk oxide glasses at room temperature, it gave a median 0.8 of the measured value, and 0.65 to 1.1 for eight in ten. About a quarter of those were measured as diffusivities, which we multiplied by our own heat capacities. For 19 oxide and nitride films the median was 0.8 too, but that range was 0.5 to 1.6, and it predicted the changes between one laboratory's films no better than assuming none. In–Zn and In–Ga–Zn oxides read 0.45 to 0.75, and no oxide of Hf or Zr could be checked. Other temperatures are nearly unchecked, and the cold values can be much lower still, as Si₃N₄'s was at 100 K.", "at_300_k_w_per_m_k": 1.03, "along_x_y_and_z_at_300_k_w_per_m_k": [1.07, 0.974, 1.03], "by_temperature_w_per_m_k": {"100 K": 0.489, "150 K": 0.702, "200 K": 0.849, "250 K": 0.952, "300 K": 1.03, "400 K": 1.12, "500 K": 1.18, "600 K": 1.21}}, "dielectric_response": {"method": "Perturbation theory in r²SCAN+rVV10 by our DFT code, on a shifted 2×2×2 mesh, with the ions' part from the harmonic modes at Γ. One soft mode can dominate that part in a cell.", "known_error": "These weren't themselves checked against measurements. In 356 oxide cells both constants were a median 2% above those of a method in VASP, whose static constant erred by about 25% against measured oxides. That one was 1.6 to 1.8 times too high for five of nine films with much La or Zr, and only 0.4 to 0.6 of the four highest measured constants, those of Nb₂O₅, SrTa₂O₆, LaLuO₃ and a bismuth borate.", "electronic_dielectric_constant": 2.7, "static_dielectric_constant": 9.31, "mean_born_charges_e": {"Al": 2.62, "Ca": 2.38, "O": -1.79, "Si": 3.02}}, "run_times": ["r²SCAN+rVV10 relaxation, perturbation theory with a field and Allen–Feldman sums in our DFT code (99 atoms): 351 s on 16 vCPUs (AMD EPYC)."]}